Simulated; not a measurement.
{"formula": "Rb2BaTlAs2", "space_group": "Pmc2_1", "property": "Bader charges", "method": {"name": "r²SCAN+rVV10, with Bader's analysis of the density", "program": "our DFT code", "known_error": "In our tests on over 100 crystals, our DFT code's and VASP's mean charges of an element differed by 0.01 e in the median, and by about 0.3 e at most, in perchlorates, where our DFT code's match a calculation with all the electrons."}, "notes": ["Sites are numbered by element in the order of the structure's list, and are given only where an element's atoms differ by 0.05 e or more.", "A Bader charge is not an oxidation state: in a salt it's usually smaller, and in an alloy it also counts how the atoms share the space.", "Our own script averages the atoms' charges, and gives any maximum of the density on a bond between two like atoms of a non-metal or metalloid to those atoms.", "Electrons between the atoms, as in an electride, count as an atom's unless the density has a maximum there.", "The values leave out spin–orbit coupling."], "structure": {"cell": {"a": 4.812, "b": 9.661, "c": 8.795}, "sites": [["Rb", "2a", 0, 0.1742, 0], ["Rb", "2b", 0.5, 0.0804, 0.3235], ["Ba", "2a", 0, 0.4502, 0.3836], ["Tl", "2b", 0.5, 0.3161, 0.7112], ["As", "2a", 0, 0.1735, 0.6072], ["As", "2b", 0.5, 0.4096, 0.101]], "relaxed_in": "r²SCAN+rVV10", "starting_structure": "a calculated one from the Alexandria database"}, "values": {"mean_charges_e": {"Rb": 0.7, "Ba": 1.3, "Tl": 0.0, "As": -1.36}, "charges_of_unlike_sites_e": {"As1": -1.29, "As2": -1.42}, "mean_basin_volumes_Å3": {"Rb": 29.9, "Ba": 29.4, "Tl": 31.9, "As": 41.6}}, "ground_state": {"method": "r²SCAN+rVV10", "program": "our DFT code", "energy_above_hull_meV_per_atom": 8, "magnetic_order": "none"}, "run_times": {"this_property": ["Our DFT code, r²SCAN+rVV10 single point with Bader charges (12 atoms, 224 k-points): 44 s on 16 vCPUs (Intel Xeon)."]}}